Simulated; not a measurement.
{"formula": "Mn3Ta2O8", "space_group": "I4_1/a", "property": "the paramagnet's gap, local moments and mass enhancement, from its d electrons' repulsion", "method": {"name": "DFT+DMFT, starting from the crystal as relaxed in r²SCAN+U (U = 1.7 eV on Mn)", "program": "w2dynamics 1.1.5; Quantum ESPRESSO 7.5; TRIQS 4.0.2", "settings": {"double_counting": "following", "bands": "pbesol", "kelvin": 600, "anion_u": true}, "run_in": "PBEsol+DMFT at 600 K", "by_quantity": ["band gap: PBEsol+DMFT at 600 K, paramagnetic"], "in_general": "Dynamical mean-field theory solves open d shells' density–density repulsion by quantum Monte Carlo, without magnetic order, spin–orbit coupling or correlations between atoms. It starts from DFT, with a fixed U lowering anions' p levels. U is from linear response (±0.5 eV), and J 70% of the atom's. Gaps are mostly within 1 eV of measurement (Fe₂O₃'s is nearly doubled), γ within about threefold. Some Mott insulators stay metallic. This calculation starts from PBEsol's bands. In our tests its gaps on r²SCAN's and PBEsol's bands differed by up to about 0.8 eV, either way. On r²SCAN's its γ was lower in 9 of 10 metals, typically by 15%, and so further below measurement in 8. On r²SCAN's bands over a third of the high-spin oxides of Mn, Fe and Co didn't settle, and so got no values. On PBEsol's, the fluoride MnF₂'s gap is 2 to 4 eV too narrow. Quantum ESPRESSO gives the bands and U. TRIQS gives the orbitals and lattice sums, and w2dynamics the Monte Carlo, which TRIQS repeats. Our own scripts run the loop, fit the self-energy, and derive gaps, masses and γ.", "caveats": ["A broad band may give none, though it holds many states. The gap is found from a self-energy that is continued from imaginary frequencies, so gaps that differ by under about 0.4 eV may differ only by noise.", "Hund's coupling, the double counting and the use of a U on anions were chosen here to suit measured gaps, masses and heat capacities, perhaps including this crystal's."]}, "structure": {"origin_choice": 2, "cell": {"a": 11.274, "c": 9.83}, "sites": [["Mn", "4a", 0, 0.25, 0.125], ["Mn", "4b", 0, 0.25, 0.625], ["Mn", "16f", 0.1156, 0.0443, 0.4065], ["Ta", "16f", 0.0762, 0.0549, 0.8705], ["O", "16f", 0.0374, 0.3968, 0.0194], ["O", "16f", 0.0504, 0.3785, 0.466], ["O", "16f", 0.062, 0.4472, 0.7534], ["O", "16f", 0.1777, 0.4609, 0.2454]], "relaxed_in": "r²SCAN+U (U = 1.7 eV on Mn)", "starting_structure": "a measured one from the Crystallography Open Database"}, "values": {"paramagnet's_state_by_DMFT_(insulator_semimetal_bad_metal_damped_metal_or_Fermi_liquid)": "insulator", "paramagnet's_gap_by_DMFT_in_eV": 3.4, "magnetic_ions'_share_of_the_states_at_the_poorer_edge_of_the_gap_by_DMFT_taken_as_0_if_there_is_no_gap_or_a_wide_band_sets_it_in_%": 3, "mass_enhancement_by_DMFT": null, "electronic_heat_capacity_coefficient_γ_by_DMFT_per_formula_unit_in_mJ/(mol_K²)": null, "paramagnet's_largest_lasting_local_moment_along_one_axis_by_DMFT_in_μB": 4.9, "largest_instantaneous_local_moment_along_one_axis_by_DMFT_in_μB": 4.89}, "notes_on_the_results": {"notes": ["DFT+DMFT of the paramagnet at 600 K, by w2dynamics and TRIQS on Quantum ESPRESSO's PBEsol bands without spin. The p levels are lowered by a fixed U, from linear response in other compounds: 8 eV on O. The d shells have U from linear response and J at 70% of the free atom's: 6.7 and 0.76 eV for Mn1; 6.7 and 0.76 eV for Mn2; 6.7 and 0.76 eV for Mn3. The 5d shells of Ta were left as bands.", "The paramagnet is an insulator, with a gap of 3.4 eV, where the bands have none. In their nearest 0.5 eV, the main bodies of states are 18% Mn1 d, 1% Mn2 d and 40% Mn3 d on the filled side and 2% Mn1 d, 0% Mn2 d and 1% Mn3 d on the empty one.", "Mn1's d shell holds 5.12 electrons with its share of the bonds (5.37 in the bands), and that number fluctuates by ±0.44. Electrons in each orbital, lowest level first (x lies along a, and z at right angles to a and b): e 1.02; e (dz²) 1.01; t₂ (dxz and dyz) 1.03 × 2; t₂ 1.03.", "Mn1's moment is 4.80 μB at any instant, as a root mean square along one axis, and 4.77 μB of that lasts rather than being screened. Its d states peak at about −2.9, −2.2 and +3.9 eV from the middle of the gap.", "Mn2's d shell holds 5.09 electrons with its share of the bonds (5.36 in the bands), and that number fluctuates by ±0.33. Electrons in each orbital, lowest level first (x lies along a, and z at right angles to a and b): mixed 1.01; dz² 1.01; mixed 1.02; dxz and dyz 1.03 × 2.", "Mn2's moment is 4.89 μB at any instant, as a root mean square along one axis, and 4.88 μB of that lasts rather than being screened. Its d states peak at about −2.6 and +4.7 eV from the middle of the gap.", "Mn3's d shell holds 5.10 electrons with its share of the bonds (5.37 in the bands), and that number fluctuates by ±0.38. Electrons in each orbital, lowest level first (z lies about along the site's two shortest bonds, and x across those, towards a neighbouring O): mixed 1.01; mixed 1.01; dxy 1.01; mixed 1.03; dz² 1.04.", "Mn3's moment is 4.86 μB at any instant, as a root mean square along one axis, and 4.84 μB of that lasts rather than being screened. Its d states peak at about −3.0, −1.8 and +4.6 eV from the middle of the gap. Peaks that lie over 1 eV away are rough, and may merge. A broad band may give none, though it holds many states. The gap is found from a self-energy that is continued from imaginary frequencies, so gaps that differ by under about 0.4 eV may differ only by noise."]}, "run_times": {"this_calculation": ["Quantum ESPRESSO, DFPT@PBEsol linear-response Hubbard U with its ground state (52 atoms, 3 perturbed atoms, coarse k- and q-meshes): 2.7 h on 16 vCPUs (AMD EPYC)."]}}